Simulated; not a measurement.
{"property": "how strain changes a hop's barrier", "host": "zinc-blende GaSb", "formula": "GaSb", "defect": "an interstitial Si", "symbol": "Si_i", "method": "Plane-wave PAW DFT, in a supercell of 256 sites with one k-point away from Γ, Gaussian smearing of 0.01 eV and no symmetry, at 0 K and without vibrations, dispersion or spin–orbit coupling. The starts are the lowest form and the highest saddle of the lowest path for long-range travel that a search with elastic bands had found in r²SCAN, without strain and with an older build. r²SCAN relaxed the atoms to 0.005 eV/Å without strain, and to 0.01 at each strain of the series. The saddle, to twice those forces, came from a minimum-mode search that tested its curvature and order once but not its ends, and was mostly followed by relaxations across that mode and our own Newton steps along it. HSE06 and PBEsol each moved the atoms again, without strain. Each method has its own lattice and elastic constants, and its cutoff's middle is 450 eV in r²SCAN, 390 eV in HSE06 and 390 eV in PBEsol. Each relaxed cell was searched for lower electronic states. A strained one starts from the unstrained structure and magnetic order, so another form may come lower under strain. Dipoles come from the stress less the perfect supercell's, averaged over the defect's own symmetry.", "known_error": "This kind missed its check against measurements. The main methods missed five measured migration volumes, all small, by 93% of their mean size on average. Only one was in a host with a gap, germanium, where r²SCAN has the right sign but over twice the size. No saddle's anisotropy was checked. A migration volume can depend on the supercell's size, mostly in oxides and Ge. In r²SCAN a larger supercell changed 13 of 77 migration volumes by over 10% and 0.5 Å³, with a median of 19% among those. Ten of them were among the 32 in oxides, and two among the five in Ge.", "definitions": "Strain and stress are positive in tension. The conventional cell's a lies along x and its b in the plane of x and y, and tensors are listed as xx, yy, zz, yz, xz and xy. The elastic dipole is minus the formation energy's slope in the strain, with the atoms' chemical potentials fixed. The relaxation volume is that energy's slope in the pressure, where 1 Å³ is 6.24 meV/GPa. It's the crystal's change of volume at a fixed number of sites. An atom's listed neighbours are only its nearest, and may leave out bonds that are over about a tenth longer. The barrier is the saddle's energy over the lowest form's, which needn't lie beside it, and leaves out the defect's formation. The migration dipole is the saddle's less the mean over the lowest form's orientations, and a positive migration volume means that pressure raises the barrier. Under biaxial strain the crystal is a film on the named plane with a free face, and under uniaxial stress a bar along the named direction with free sides, both by linear elasticity. Planes or directions that are alike in r²SCAN are listed apart where another method tells them apart. They may be alike only by chance. Otherwise that method's state has less symmetry, or a slight distortion was averaged away in r²SCAN, and then which of them is singled out is arbitrary. Slopes are for the printed orientation under each equivalent plane or direction. The series takes at each sign the one that lowers the energy most, as if the defect could turn, and does so for the form and the saddle separately, so it gives the easiest copy of this hop, which needn't be enough for long-range travel. The barrier's slopes hold only while a strain splits the lowest form's orientations by less than kT.", "notes": ["In its lowest form the added Si has taken a site of Sb, and the lattice nearby has made room for the Sb that it ousted.", "Another saddle on the path lay within 0.15 eV of this one, and could become the highest under strain.", "Another form lay within 0.15 eV of the lowest, and could fall below it under strain.", "Another path's top lay within 0.15 eV of this saddle, and could come lower under strain.", "This charge needn't be the stable one at a given Fermi level."], "host_crystal": {"space_group": "F-43m", "a_b_c_Å": {"r²SCAN": [6.132, 6.132, 6.132], "HSE06": [6.141, 6.141, 6.141], "PBEsol": [6.111, 6.111, 6.111]}, "volume_per_atom_Å3": {"r²SCAN": 28.82, "HSE06": 28.94, "PBEsol": 28.53}, "bulk_modulus_GPa": {"r²SCAN": 54, "HSE06": 54, "PBEsol": 48}, "elastic_constants_in_r²SCAN_GPa": {"C11": 87, "C12": 37, "C44": 44}, "band_gap_eV": {"r²SCAN": 0.42, "HSE06": 0.73}, "gap_under_pressure_meV_per_GPa": {"r²SCAN": 141.1, "HSE06": 153.1}}, "lowest_form": {"charge": 0, "net_spin_μB": 0, "structure_in_r²SCAN": {"point_group_within_0.04_Å": "1", "in_words": "One Si has 3 Ga at 2.44 to 2.48 Å, 1 Sb at 2.67 Å and 1 Ga at 2.86 Å, and lies 0.21 Å from a site of Sb, which in the perfect crystal has 4 neighbours at a mean 2.65 Å. One Ga lies between the sites, with 1 Sb at 2.76 Å, 1 Ga at 2.81 Å, 1 Si at 2.86 Å, 2 Sb at 2.98 to 3.03 Å and 2 Ga at 3.00 to 3.03 Å. One Sb lies between the sites, with 1 Si at 2.67 Å, 2 Sb at 2.81 to 2.89 Å, 1 Ga at 2.98 Å and 1 Ga at 3.17 Å. A site of Ga, which in the perfect crystal has 4 neighbours at a mean 2.65 Å, is empty, with 1 Sb at 2.65 Å, 1 Si at 2.86 Å and 2 Sb at 2.90 to 2.93 Å from its middle.", "nearest_atoms_Å": ["Ga 0.74 -1.51 -0.24", "Sb -1.34 0.61 0.06", "Si 1.12 1.27 -0.75", "Ga 2.44 2.57 0.84", "Ga -0.37 2.68 -2.14", "Ga 2.50 -0.30 -2.08", "Sb 1.01 -1.89 2.48", "Sb -2.18 1.31 2.65", "Sb -2.21 -2.03 -0.74", "Ga -0.42 -3.48 -2.18", "Ga 2.63 -3.48 1.08"]}, "Bader_charges_and_volumes_in_r²SCAN": "Si -0.22 e and 24.8 Å³; Ga +0.20 e and 19.9 Å³; Sb -0.02 e and 30.2 Å³; the perfect host's Ga +0.38 e and 20.9 Å³; the perfect host's Sb -0.38 e and 36.8 Å³", "elastic_dipole_eV": {"r²SCAN": [5.6, 5.5, 5.5, -1.4, 0.5, -2.4], "HSE06": [5.3, 5.3, 5.3, -1.6, 0.7, -2.2], "PBEsol": [4.2, 4.1, 4.4, -1.3, 0.4, -1.4]}, "relaxation_volume_Å3": {"r²SCAN": 16.5, "HSE06": 15.8, "PBEsol": 14.2}}, "saddle": {"charge": 0, "net_spin_μB": 0, "structure_in_r²SCAN": {"point_group_within_0.04_Å": "m", "in_words": "One Si lies between the sites, with 2 Ga at 2.33 to 2.48 Å and 1 Sb at 2.54 Å. One Sb has 1 Si at 2.54 Å, 2 Ga at 2.62 Å and 1 Ga at 2.95 Å, and lies 1.09 Å from a site of Sb, which in the perfect crystal has 4 neighbours at a mean 2.65 Å. The host's other largest moves are Ga by 0.34 Å and Ga by 0.31 Å.", "nearest_atoms_Å": ["Sb 1.18 0.34 -0.34", "Si -1.18 -0.34 0.34", "Ga -1.24 -1.98 1.98", "Ga -1.35 1.41 -1.41", "Ga 2.15 -1.86 -1.36", "Ga 2.15 1.36 1.86"]}, "Bader_charges_and_volumes_in_r²SCAN": "Si -0.08 e and 25.0 Å³; Sb -0.41 e and 34.8 Å³", "elastic_dipole_eV": {"r²SCAN": [11.1, 9.0, 9.0, -1.6, 0.0, 0.0], "HSE06": [10.9, 8.6, 8.6, -1.5, 0.2, -0.2], "PBEsol": [10.7, 7.8, 7.8, -0.6, 0.8, -0.8]}, "relaxation_volume_Å3": {"r²SCAN": 28.9, "HSE06": 28.0, "PBEsol": 29.4}}, "hop": {"largest_moves_between_its_ends": "Si by (1.5, 0.2, -0.8) Å and Sb by (1.2, 0.5, -0.6) Å", "barrier_eV": {"r²SCAN": 0.35, "HSE06": 0.42, "PBEsol": 0.63}, "migration_dipole_eV": {"r²SCAN": [5.5, 3.5, 3.5, -1.6, 0.0, 0.0], "HSE06": [5.6, 3.3, 3.3, -1.5, 0.2, -0.2], "PBEsol": [6.5, 3.6, 3.6, -0.6, 0.8, -0.8]}, "migration_volume_Å3": {"r²SCAN": 12.5, "HSE06": 12.2, "PBEsol": 15.2}, "slopes_of_the_barrier": {"meV_per_%_of_biaxial_strain": {"(0 0 1), (0 1 0)": {"r²SCAN": -61, "HSE06": -61, "PBEsol": -67}, "(1 0 0)": {"r²SCAN": -22, "HSE06": -19, "PBEsol": -12}}, "meV_per_%_of_strain_under_uniaxial_stress": {"[1 1 0], [1 0 -1]": {"r²SCAN": -30, "HSE06": -28, "PBEsol": -23}, "[1 -1 0], [1 0 1]": {"r²SCAN": -29, "HSE06": -32, "PBEsol": -41}, "[0 1 1]": {"r²SCAN": 6, "HSE06": 6, "PBEsol": 1}, "[0 1 -1]": {"r²SCAN": -28, "HSE06": -25, "PBEsol": -12}}}, "classical_rates_with_an_assumed_prefactor_of_1e13_per_s": {"at_400_°C": {"log10_of_hops_per_s": {"r²SCAN": 10.4, "HSE06": 9.8, "PBEsol": 8.3}, "factor_at_1_GPa_of_pressure": {"r²SCAN": 0.26, "HSE06": 0.27, "PBEsol": 0.19}, "range_of_the_methods_in_decades": 2.1}}}, "agreement_of_the_methods": "Each of the defect's volumes and slopes has 3 methods. Of the 8 that aren't close to zero, they agree on every sign, and their range is a median 20% of the largest size.", "series_in_r²SCAN": {"hydrostatic_pressure": {"volume_change_%": [-1.5, 0.0, 1.5], "pressure_GPa": [0.83, 0.0, -0.77], "lowest_form": {"change_in_formation_energy_meV": [83, 0, -82], "mean_distance_from_Si_to_its_3_nearest_Ga_Å": [2.453, 2.465, 2.478]}, "saddle": {"change_in_formation_energy_meV": [147, 0, -143], "mean_distance_from_Si_to_its_2_nearest_Ga_Å": [2.396, 2.404, 2.411]}, "barrier_eV": [0.412, 0.348, 0.287]}, "biaxial_strain_on_(0 0 1)_unless_another_is_named": {"strain_%": [-2.0, -1.0, 0.0, 1.0, 2.0], "stress_GPa": [-1.99, -0.96, 0.0, 0.89, 1.71], "volume_change_per_unit_strain": 1.15, "lowest_form": {"plane": ["(1 0 0)", "(1 0 0)", null, "(0 0 1)", "(0 0 1)"], "change_in_formation_energy_meV": [122, 62, 0, -66, -134], "mean_distance_from_Si_to_its_3_nearest_Ga_Å": [2.447, 2.456, 2.465, 2.475, 2.485]}, "saddle": {"plane": ["(1 0 0)", "(1 0 0)", null, "(0 0 1)", "(0 0 1)"], "change_in_formation_energy_meV": [176, 87, 0, -156, -352], "mean_distance_from_Si_to_its_2_nearest_Ga_Å": [2.422, 2.411, 2.404, 2.405, 2.398]}, "barrier_eV": [0.403, 0.373, 0.348, 0.258, 0.129]}, "uniaxial_stress_along_[1 1 0]_unless_another_is_named": {"strain_%": [-1.0, 0.0, 1.0], "stress_GPa": [-0.92, 0.0, 0.87], "volume_change_per_unit_strain": 0.56, "lowest_form": {"direction": ["[1 1 0]", null, "[1 -1 0]"], "change_in_formation_energy_meV": [4, 0, -57], "mean_distance_from_Si_to_its_3_nearest_Ga_Å": [2.462, 2.465, 2.472]}, "saddle": {"direction": ["[0 1 1]", null, "[1 1 0]"], "change_in_formation_energy_meV": [21, 0, -71], "mean_distance_from_Si_to_its_2_nearest_Ga_Å": [2.406, 2.404, 2.398]}, "barrier_eV": [0.365, 0.348, 0.334]}}, "run_times": ["r²SCAN relaxation and search for lower states of the perfect supercell, in the DFT code (256 atoms): 336 s on 32 vCPUs (Intel Xeon).", "r²SCAN relaxation and search for lower states, in the DFT code (257 atoms): 681 s on 32 vCPUs (Intel Xeon 6975P-C).", "r²SCAN relaxations and searches for lower states under strain of the perfect supercell, in the DFT code, 6 runs (256 atoms): 1,052 to 2,078 s each on 32 vCPUs (AMD EPYC 9755).", "r²SCAN relaxations and searches for lower states under strain, in the DFT code (257 atoms): 5,794 s on 32 vCPUs (AMD EPYC 9755).", "r²SCAN saddle search and search for lower states, in the DFT code (257 atoms): 3,350 s on 32 vCPUs (Intel Xeon 6975P-C).", "r²SCAN saddle searches and searches for lower states under strain, in the DFT code (257 atoms): 13,704 s on 32 vCPUs (AMD EPYC 9755).", "HSE06 relaxation and search for lower states of the perfect supercell, in the DFT code (256 atoms): 101 s on one H100.", "HSE06 relaxation and search for lower states, in the DFT code (257 atoms): 106 s on one H100.", "HSE06 saddle search and search for lower states, in the DFT code (257 atoms): 155 s on one H100.", "PBEsol relaxation and search for lower states of the perfect supercell, in the DFT code (256 atoms): 371 s on 32 vCPUs (AMD EPYC 9755).", "PBEsol relaxation and search for lower states, in the DFT code (257 atoms): 508 s on 32 vCPUs (AMD EPYC 9755).", "PBEsol saddle search and search for lower states, in the DFT code (257 atoms): 768 s on 32 vCPUs (Intel Xeon 6975P-C)."]}